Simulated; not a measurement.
{"molecule": "RhMe(CO)", "what": "How carbonyl(methyl)rhodium ionises, takes up an electron and breaks into ions, in the gas", "formula": "C2H3ORh", "ligands": {"Me": "methyl", "CO": "carbonyl"}, "about": "Each species is calculated as one molecule in vacuum, in its lowest form found. Molecules are chosen to fill series, and some have never been made.", "series": ["The ions of MMe(CO), in the gas", "The ions of Rh(CO)X, in the gas", "The ions of RhMe(CO)ₙ, in the gas", "Ions by the loss of Me from MMe(CO), in the gas", "Ions by the loss of X from Rh(CO)X, in the gas", "Ions by the loss of Me from RhMe(CO)ₙ, in the gas", "Ions by the loss of CO from MMe(CO), in the gas", "Ions by the loss of CO from Rh(CO)X, in the gas", "Ions by the loss of CO from RhMe(CO)ₙ, in the gas"], "method": {"program": "PySCF 2.15.1, with density fitting. Our own code converges most of its orbitals, by direct minimisation, moves the atoms, and does some of its sums in a faster order.", "structures": "Relaxed in ωB97X-D3(BJ) and def2-TZVP (def2-SVP on C and H past 12 atoms), with core potentials beyond Kr, and with diffuse s and p functions for an anion. Differences of its forces gave the harmonic vibrations. Hirshfeld's charges and spins rest on spherical, spin-restricted Hartree–Fock atoms in their ground configurations, with fractional fillings.", "search": "A neutral's shapes, conformers and spins were searched with the learned potential OrbMol-v2, and then with DFT. Each ion was relaxed in its likely spins, first in def2-SVP, from the neutral's structure, from forms that the potential proposed and, with up to 8 atoms, from stretched and bent ones. It's the lowest form that any start reached, even if its bonds changed. Other isomers weren't searched for, and may lie lower.", "energies": "Differences of single points on those structures, with all electrons and scalar relativity (X2C), in x2c-TZVPPall with diffuse s, p and d functions (on H, x2c-TZVPall with a diffuse s). Each electronic state is the lowest found in ωB97X-D3(BJ), and the other methods start from it. Open shells are unrestricted, and so is a singlet where that was found to lower it. The main method is ωB97M-V, whose VV10 term is added after convergence, and B2GP-PLYP is a double hybrid. Each species has the spin that is lowest in ωB97M-V, unless all three other functionals put another lower. PBE0, and r²SCAN more so, tend to spread a hole or an extra electron too widely, which makes such ions too stable. An anion counts only if it holds its electron, in ωB97M-V and at its own structure, since the energy of one that doesn't depends on the basis.", "CCSD(T)": "On BHandHLYP's determinant of the same state, in x2c-QZVPPall with diffuse s to f functions (on H, x2c-TZVPPall with diffuse s and p). The empty orbitals are cut to the natural ones with fillings over about 10⁻⁴, and MP2 adds the rest. The valence is correlated, with the outer core of groups 1 to 12 and the filled d shell of groups 13 and 14. It isn't extrapolated to a complete basis.", "shared_terms": "Every method's value includes the same spin–orbit shift, from two-component X2C with Boettger's screening, in a split-valence basis, with 30% exact and 70% non-collinear Slater exchange, whose spin part is scaled where a transition metal's spin would otherwise change. In tests that scaling itself lowered a state by up to 0.14 eV (2% of an ionisation energy), and which states had it isn't recorded. The shift can also miss much of a degenerate level's lowering, which matters most in small radicals of heavy metals. Adiabatic values and thresholds are for 0 K, with the same unscaled zero-point energies. Vertical ones have none. An affinity is positive where the anion lies below the neutral.", "neutrals_whose_search_was_refined_in_PBE0-D3(BJ)_in_dft": ["CH3", "CO"]}, "checks_against_measurements": ["On 24 measured vertical ionisation energies of transition metals' compounds (d⁰ and d¹⁰ halides and oxides, metallocenes and two carbonyls), ωB97M-V is off by a mean of 0.22 eV (2.3%), which passes the limit of 5% that was set beforehand, as do its trends. It had no case like this one, so this counts as unchecked.", "On 23 measured adiabatic ionisation energies of transition metals' compounds (small oxides, carbonyls, Cp compounds and three monofluorides), ωB97M-V is off by a mean of 0.22 eV (2.9%), which passes the limit of 5% that was set beforehand, as do its trends. It had no case like this one, so this counts as unchecked.", "On 36 measured adiabatic electron affinities of transition metals' compounds (mostly oxides and carbonyls, with only two halides), ωB97M-V is off by a mean of 0.20 eV (9.8%), which passes the limit of 12% that was set beforehand, as do its trends. It had no case like this one, so this counts as unchecked.", "On 14 measured vertical detachment energies (two thirds of them of metal halides' closed-shell anions), ωB97M-V is off by a mean of 0.13 eV (2.7%), but that is too few to judge. It gave no value for 1 more. Its mean signed error is -2.0%, and its largest is 0.22 eV. Its differences between related molecules are 17% off, and 5 of the 5 that are clearly not zero have the right sign. The other methods' mean errors are PBE0-D3(BJ) 11.1% on 14, r²SCAN-D4 15.0% on 14, B2GP-PLYP-D3(BJ) 5.4% on 14, CCSD(T) 1.2% on 14.", "On 16 measured thresholds of dissociative ionisation (of halomethanes, three hydrides and three carbonyls), ωB97M-V is off by a mean of 0.25 eV (2.1%), which passes the limit of 3% that was set beforehand, as do its trends. It had no case like this one, so this counts as unchecked.", "Vertical affinities and the other thresholds have no check of their own."], "check_of_the_search": "120 of these molecules, of up to 25 atoms, were drawn at random and calculated again from other starts, with twice the search. Of 63 main-group ones, 59 kept their ionisation energies and adiabatic affinity within 0.05 eV (about 0.5% of an ionisation energy), and in 1 a value changed by over 0.2 eV or only one search found the ion. Of 57 with a transition metal, 54 kept their ionisation energies and adiabatic affinity within 0.05 eV (about 0.5% of an ionisation energy), and in none a value changed by over 0.2 eV or only one search found the ion.", "check_in_a_second_code": "Psi4 1.11 repeated ωB97M-V's single points for 56 small molecules drawn at random, from its own first guess and with no search for the electronic state. Of 99 adiabatic ionisation energies and affinities, 88 agree within 0.02 eV (about 0.2% of an ionisation energy, or 1% of an affinity), and 9 differ by over 0.1 eV. In 8 of those Psi4's total energies are the higher, as they would be if it stopped in a higher state. The median difference is 0.3 meV. ", "doubts": ["Some of these results are doubtful; see the notes after them."], "ionisation": {"vertical_ionisation_energy": {"eV": {"ωB97M-V": 7.81, "PBE0-D3(BJ)": 7.84, "r²SCAN-D4": 7.91, "B2GP-PLYP-D3(BJ)": 8.07, "CCSD(T)": 7.99}, "agreement": "They agree on its sign, and span 0.26 eV (3% of ωB97M-V's).", "of_which_eV": {"spin–orbit": -0.02}}, "adiabatic_ionisation_energy": {"eV": {"ωB97M-V": 7.66, "PBE0-D3(BJ)": 7.77, "r²SCAN-D4": 7.89, "B2GP-PLYP-D3(BJ)": 8.03, "CCSD(T)": 7.91}, "agreement": "They agree on its sign, and span 0.37 eV (5% of ωB97M-V's).", "of_which_eV": {"zero-point": 0.01, "spin–orbit": -0.03}}, "the_ion's_relaxation_from_the_neutral's_structure_in_ωB97M-V_eV": -0.16, "the_orbital_that_is_emptied_in_ωB97M-V": {"percent_on": {"Rh 4d": 78, "Rh 5s": 13, "C 2p": 5}, "rms_radius_Å": 1.2, "without_that_electron_it_is_a": "doublet"}}, "attachment": {"vertical_electron_affinity": {"eV": {"ωB97M-V": 0.27, "PBE0-D3(BJ)": 0.42, "r²SCAN-D4": 0.49, "B2GP-PLYP-D3(BJ)": 0.37, "CCSD(T)": 0.41}, "agreement": "They agree on its sign, and span 0.22 eV (81% of ωB97M-V's).", "of_which_eV": {"spin–orbit": 0.02}}, "adiabatic_electron_affinity": {"eV": {"ωB97M-V": 1.4, "PBE0-D3(BJ)": 1.32, "r²SCAN-D4": 1.29, "B2GP-PLYP-D3(BJ)": 1.44, "CCSD(T)": 1.44}, "agreement": "They agree on its sign, and span 0.15 eV (11% of ωB97M-V's).", "of_which_eV": {"zero-point": 0.07, "spin–orbit": 0.08}}, "anion's_vertical_detachment_energy": {"eV": {"ωB97M-V": 2.13, "PBE0-D3(BJ)": 2.01, "r²SCAN-D4": 2.04, "B2GP-PLYP-D3(BJ)": 2.43, "CCSD(T)": 2.33}, "agreement": "They agree on its sign, and span 0.42 eV (20% of ωB97M-V's).", "of_which_eV": {"spin–orbit": 0.01}}, "the_ion's_relaxation_from_the_neutral's_structure_in_ωB97M-V_eV": -1.0, "the_extra_electron's_orbital_in_the_relaxed_anion_in_ωB97M-V": {"percent_on": {"Rh 5s": 43, "Rh 4d": 41, "C 2p": 14}, "rms_radius_Å": 1.8, "without_that_electron_it_is_a": "triplet"}}, "breaking": {"a_threshold_is": "The least energy that an electron has to bring, for two parts at rest in their lowest forms. An ion can appear later than that, since no barrier or rate of breaking is calculated, and attachment happens only at the molecule's resonances, which aren't calculated either. A negative threshold means that the step gives out energy. To break a bond into neutrals or an ion pair, an electron usually has to excite the molecule first, which can take several eV more than the energy given. Only the breaks that are listed were calculated, and another, such as one within a ligand or the loss of H2 or HX, may need less.", "breaks": [{"parts": [{"species": "Rh(CO)", "name": "carbonylrhodium", "spins": {"Rh(CO)": "doublet", "Rh(CO)⁺": "triplet", "Rh(CO)⁻": "singlet"}, "in_ωB97M-V_eV": {"adiabatic ionisation energy": 7.68, "adiabatic electron affinity": 0.85}}, {"species": "CH3", "name": "methyl radical", "spins": {"CH3": "doublet", "CH3⁺": "singlet", "CH3⁻": "singlet"}, "in_ωB97M-V_eV": {"adiabatic ionisation energy": 9.74, "adiabatic electron affinity": 0.05}}], "thresholds": [{"bond dissociation energy at 0 K": "RhMe(CO) → Rh(CO) + CH3", "eV": {"ωB97M-V": 2.12, "PBE0-D3(BJ)": 2.27, "r²SCAN-D4": 2.37, "B2GP-PLYP-D3(BJ)": 2.35, "CCSD(T)": 2.4}, "agreement": "They agree on its sign, and span 0.28 eV (13% of ωB97M-V's).", "of_which_eV": {"zero-point": -0.18, "spin–orbit": -0.08}}, {"dissociative ionisation": "e⁻ + RhMe(CO) → Rh(CO)⁺ + CH3 + 2 e⁻", "eV": {"ωB97M-V": 9.81, "PBE0-D3(BJ)": 10.07, "r²SCAN-D4": 10.31, "B2GP-PLYP-D3(BJ)": 10.32, "CCSD(T)": 10.26}, "agreement": "They agree on its sign, and span 0.51 eV (5% of ωB97M-V's).", "of_which_eV": {"zero-point": -0.18, "spin–orbit": -0.07}, "dissociation_energy_of_RhMe(CO)⁺_into_these_in_ωB97M-V_eV": 2.15}, {"dissociative ionisation": "e⁻ + RhMe(CO) → Rh(CO) + CH3⁺ + 2 e⁻", "eV": {"ωB97M-V": 11.86, "PBE0-D3(BJ)": 12.26, "r²SCAN-D4": 12.52, "B2GP-PLYP-D3(BJ)": 12.12, "CCSD(T)": 12.21}, "agreement": "They agree on its sign, and span 0.66 eV (6% of ωB97M-V's).", "of_which_eV": {"zero-point": -0.13, "spin–orbit": -0.08}, "dissociation_energy_of_RhMe(CO)⁺_into_these_in_ωB97M-V_eV": 4.2}, {"dissociative attachment": "e⁻ + RhMe(CO) → Rh(CO)⁻ + CH3", "eV": {"ωB97M-V": 1.27, "PBE0-D3(BJ)": 1.1, "r²SCAN-D4": 0.96, "B2GP-PLYP-D3(BJ)": 0.76, "CCSD(T)": 0.94}, "agreement": "They agree on its sign, and span 0.51 eV (40% of ωB97M-V's).", "of_which_eV": {"zero-point": -0.17, "spin–orbit": 0.01}, "dissociation_energy_of_RhMe(CO)⁻_into_these_in_ωB97M-V_eV": 2.67}, {"dissociative attachment": "e⁻ + RhMe(CO) → Rh(CO) + CH3⁻", "eV": {"ωB97M-V": 2.07, "PBE0-D3(BJ)": 2.34, "r²SCAN-D4": 2.5, "B2GP-PLYP-D3(BJ)": 2.39, "CCSD(T)": 2.35}, "agreement": "They agree on its sign, and span 0.43 eV (21% of ωB97M-V's).", "of_which_eV": {"zero-point": -0.21, "spin–orbit": -0.08}, "dissociation_energy_of_RhMe(CO)⁻_into_these_in_ωB97M-V_eV": 3.47}, {"ion pair": "e⁻ + RhMe(CO) → Rh(CO)⁺ + CH3⁻ + e⁻", "eV": {"ωB97M-V": 9.75, "PBE0-D3(BJ)": 10.14, "r²SCAN-D4": 10.44, "B2GP-PLYP-D3(BJ)": 10.37, "CCSD(T)": 10.21}, "agreement": "They agree on its sign, and span 0.69 eV (7% of ωB97M-V's).", "of_which_eV": {"zero-point": -0.21, "spin–orbit": -0.07}}]}, {"parts": [{"species": "RhMe", "name": "methylrhodium", "spins": {"RhMe": "triplet", "RhMe⁺": "doublet", "RhMe⁻": "doublet"}, "in_ωB97M-V_eV": {"adiabatic ionisation energy": 7.68, "adiabatic electron affinity": 0.8}}, {"species": "CO", "name": "carbon monoxide", "spins": {"CO": "singlet", "CO⁺": "doublet"}, "in_ωB97M-V_eV": {"adiabatic ionisation energy": 14.21}, "notes": ["No form of CO⁻ was found that holds its electron and lies less than 1 eV above CO, in ωB97X-D3(BJ) and without zero-point energy."]}], "thresholds": [{"bond dissociation energy at 0 K": "RhMe(CO) → RhMe + CO", "eV": {"ωB97M-V": 1.83, "PBE0-D3(BJ)": 2.13, "r²SCAN-D4": 2.46, "B2GP-PLYP-D3(BJ)": 2.37, "CCSD(T)": 2.17}, "agreement": "They agree on its sign, and span 0.63 eV (34% of ωB97M-V's).", "of_which_eV": {"zero-point": -0.11, "spin–orbit": -0.07}}, {"dissociative ionisation": "e⁻ + RhMe(CO) → RhMe⁺ + CO + 2 e⁻", "eV": {"ωB97M-V": 9.51, "PBE0-D3(BJ)": 10.03, "r²SCAN-D4": 10.45, "B2GP-PLYP-D3(BJ)": 10.37, "CCSD(T)": 10.03}, "agreement": "They agree on its sign, and span 0.94 eV (10% of ωB97M-V's).", "of_which_eV": {"zero-point": -0.11, "spin–orbit": -0.13}, "dissociation_energy_of_RhMe(CO)⁺_into_these_in_ωB97M-V_eV": 1.85}, {"dissociative ionisation": "e⁻ + RhMe(CO) → RhMe + CO⁺ + 2 e⁻", "eV": {"ωB97M-V": 16.04, "PBE0-D3(BJ)": 16.11, "r²SCAN-D4": 16.3, "B2GP-PLYP-D3(BJ)": 16.39, "CCSD(T)": 16.17}, "agreement": "They agree on its sign, and span 0.35 eV (2% of ωB97M-V's).", "of_which_eV": {"zero-point": -0.1, "spin–orbit": -0.07}, "dissociation_energy_of_RhMe(CO)⁺_into_these_in_ωB97M-V_eV": 8.39}, {"dissociative attachment": "e⁻ + RhMe(CO) → RhMe⁻ + CO", "eV": {"ωB97M-V": 1.03, "PBE0-D3(BJ)": 1.34, "r²SCAN-D4": 1.53, "B2GP-PLYP-D3(BJ)": 1.69, "CCSD(T)": 1.2}, "agreement": "They agree on its sign, and span 0.66 eV (64% of ωB97M-V's).", "of_which_eV": {"zero-point": -0.14, "spin–orbit": -0.07}, "dissociation_energy_of_RhMe(CO)⁻_into_these_in_ωB97M-V_eV": 2.43}, {"ion pair": "e⁻ + RhMe(CO) → RhMe⁻ + CO⁺ + e⁻", "eV": {"ωB97M-V": 15.24, "PBE0-D3(BJ)": 15.31, "r²SCAN-D4": 15.36, "B2GP-PLYP-D3(BJ)": 15.72, "CCSD(T)": 15.2}, "agreement": "They agree on its sign, and span 0.52 eV (3% of ωB97M-V's).", "of_which_eV": {"zero-point": -0.13, "spin–orbit": -0.07}}]}], "notes": ["In ωB97M-V the lowest dissociative ionisation here is e⁻ + RhMe(CO) → RhMe⁺ + CO + 2 e⁻, at 9.51 eV. Another is lower in r²SCAN-D4 and B2GP-PLYP-D3(BJ).", "In ωB97M-V the lowest dissociative attachment here is e⁻ + RhMe(CO) → RhMe⁻ + CO, at 1.03 eV. Another is lower in PBE0-D3(BJ), r²SCAN-D4, B2GP-PLYP-D3(BJ) and CCSD(T)."]}, "structures": [{"species": "RhMe(CO)", "spin": "singlet", "spins_relaxed": ["singlet", "triplet"], "starts_relaxed": {"by the learned potential": 46, "by DFT": 11}, "in_ωB97X-D3(BJ)": {"parts": [{"part": "Rh", "count": 1, "Hirshfeld_charge_e": 0.23}, {"part": "Me", "count": 1, "distances_Å": {"Rh–C": 1.976}, "Hirshfeld_charge_e": -0.12}, {"part": "CO", "count": 1, "distances_Å": {"Rh–C": 1.783}, "Hirshfeld_charge_e": -0.11}], "angles_degrees": {"C–Rh–C": [91]}, "zero_point_energy_eV": 1.191, "harmonic_wavenumbers_cm⁻¹": "75 126 398 453 543 595 754 786 1261 1428 1473 2105 2969 3104 3147", "atoms_Å": "Rh 0.000 0.000 0.000; C -0.161 1.958 -0.219; H -0.165 2.280 -1.262; H 0.587 2.525 0.338; H -1.158 2.143 0.221; C 1.625 0.016 -0.736; O 2.664 0.086 -1.214"}}, {"species": "RhMe(CO)⁺", "spin": "doublet", "⟨S²⟩_in_ωB97M-V": 0.75, "spins_relaxed": ["doublet", "quartet"], "starts_relaxed": {"by the learned potential": 28, "by DFT": 7}, "in_ωB97X-D3(BJ)": {"parts": [{"part": "Rh", "count": 1, "Hirshfeld_charge_e": 0.71, "Hirshfeld_spin": 0.99}, {"part": "Me", "count": 1, "distances_Å": {"Rh–C": 1.99}, "Hirshfeld_charge_e": 0.11, "Hirshfeld_spin": -0.02}, {"part": "CO", "count": 1, "distances_Å": {"Rh–C": 1.882}, "Hirshfeld_charge_e": 0.18, "Hirshfeld_spin": 0.03}], "angles_degrees": {"C–Rh–C": [90]}, "zero_point_energy_eV": 1.202, "harmonic_wavenumbers_cm⁻¹": "101 127 362 421 443 581 758 805 1299 1414 1458 2276 3008 3146 3190", "atoms_Å": "Rh 0.000 0.000 0.000; C -0.138 1.967 -0.269; H -0.118 2.225 -1.328; H 0.630 2.502 0.290; H -1.137 2.122 0.166; C 1.713 0.008 -0.781; O 2.731 0.052 -1.250"}}, {"species": "RhMe(CO)⁻", "spin": "doublet", "⟨S²⟩_in_ωB97M-V": 0.76, "spins_relaxed": ["doublet", "quartet"], "starts_relaxed": {"by the learned potential": 24, "by DFT": 7}, "in_ωB97X-D3(BJ)": {"parts": [{"part": "Rh", "count": 1, "Hirshfeld_charge_e": -0.1, "Hirshfeld_spin": 1.06}, {"part": "Me", "count": 1, "distances_Å": {"Rh–C": 2.166}, "Hirshfeld_charge_e": -0.5, "Hirshfeld_spin": 0.01}, {"part": "CO", "count": 1, "distances_Å": {"Rh–C": 1.824}, "Hirshfeld_charge_e": -0.39, "Hirshfeld_spin": -0.07}], "angles_degrees": {"C–Rh–C": [179]}, "zero_point_energy_eV": 1.12, "harmonic_wavenumbers_cm⁻¹": "18 74 408 422 450 539 545 565 1123 1450 1454 1985 2976 3032 3033", "atoms_Å": "Rh 0.000 0.000 0.000; C 1.801 0.468 -1.108; H 1.890 -0.123 -2.032; H 1.839 1.527 -1.408; H 2.713 0.275 -0.522; C -1.523 -0.359 0.938; O -2.496 -0.576 1.540"}}], "notes_on_the_results": {"doubts": ["ωB97M-V is 0.52 eV from CCSD(T) for e⁻ + RhMe(CO) → RhMe⁺ + CO + 2 e⁻ (and over 0.35 eV for 2 more thresholds), so the main value is unsure.", "CCSD(T) is unsure, since its triples move it by 0.76 eV for e⁻ + RhMe(CO) → Rh(CO)⁺ + CH3 + 2 e⁻ (and over 0.6 eV for 2 more thresholds).", "The singlet of RhMe lies too close to its triplet to be sure of its spin.", "In the reference determinant of CCSD(T), RhMe⁺ is a mixture of spins (⟨S²⟩ is 0.96, against 0.75 for a pure doublet), which makes CCSD(T) and B2GP-PLYP-D3(BJ) less sure.", "In the reference determinant of CCSD(T), RhMe⁻ is a mixture of spins (⟨S²⟩ is 1.18, against 0.75 for a pure doublet), which makes CCSD(T) and B2GP-PLYP-D3(BJ) less sure."]}, "run_times": ["search over shapes, conformers and spins, with the learned potential OrbMol-v2, 3 runs (3 to 7 atoms): 12 to 28 s each on 4 vCPUs (AMD EPYC).", "ωB97X-D3(BJ) relaxations of a neutral species, with its vibrations, and its single points in four functionals and with spin–orbit coupling, and its ions at that structure, its Hartree–Fock orbitals and its dipole in small fields, in PySCF, 5 runs (2 to 7 atoms): 21 to 874 s each on 4 vCPUs (AMD EPYC, Intel Xeon).", "CCSD(T) in a quadruple-zeta basis, in PySCF, 6 runs (7 atoms): 105 to 1,000 s each on 16 vCPUs (AMD EPYC, Intel Xeon).", "search over the ions' shapes, conformers and spins, with the learned potential OrbMol-v2, 4 runs (3 to 7 atoms): 14 to 34 s each on 4 vCPUs (AMD EPYC).", "ωB97X-D3(BJ) relaxations of a cation, with its vibrations, and its single points in four functionals and with spin–orbit coupling, in PySCF, 5 runs (2 to 7 atoms): 17 to 499 s each on 4 vCPUs (AMD EPYC).", "ωB97X-D3(BJ) relaxations of an anion, with its vibrations, and its single points in four functionals and with spin–orbit coupling, in PySCF, 4 runs (3 to 7 atoms): 29 to 835 s each on 4 vCPUs (AMD EPYC).", "CCSD(T) in a quadruple-zeta basis, in PySCF, 9 runs (3 to 5 atoms): 57 to 309 s each on 8 vCPUs (AMD EPYC, Intel Xeon).", "CCSD(T) in a quadruple-zeta basis, in PySCF, 5 runs (2 to 4 atoms): 7 to 14 s each on 4 vCPUs (AMD EPYC).", "ωB97X-D3(BJ) relaxations of an anion, in PySCF (2 atoms): 14 s on 4 vCPUs (AMD EPYC).", "a repeat of a neutral's Hartree–Fock orbitals, in PySCF (7 atoms): 16 s on 16 vCPUs (AMD EPYC)."]}